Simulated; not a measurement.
{"formula": "C24H40N2O12", "space_group": "P-1", "property": "electric field gradients and quadrupole couplings", "method": {"name": "r²SCAN+rVV10", "program": "dft", "known_error": "In our tests on 74 crystals, 83 quadrupole couplings of various elements lay typically 10% from the measured ones, and within 25% four times in five, though small ones can be far off."}, "notes": ["The gradients are for atoms at rest. Vzz is the tensor's principal value of largest size. A coupling is the size of eQVzz/h, for the isotope's tabulated quadrupole moment Q (Stone, IAEA, INDC(NDS)-0833, 2021). A site's number counts its element's sites in the structure's order.", "Our tests had no ²H, and no ¹⁴N in a molecule. Where water or a CH₃, NH₃ or NH₄ group turns, a measured coupling is an average, and can be far smaller.", "The remaining notes are on the crystal's structure and ground state.", "In a crystal of molecules, the gap in r²SCAN+rVV10 was typically 35 to 45% narrower than by G₀W₀ in our tests."], "caution": "Some of these results are doubtful; see the notes after them.", "values": {"sites": {"C1": {"Vzz_1e21_V_per_m2": -1.51, "asymmetry": 0.86}, "C2": {"Vzz_1e21_V_per_m2": 3.54, "asymmetry": 0.32}, "C3": {"Vzz_1e21_V_per_m2": 3.29, "asymmetry": 0.44}, "C4": {"Vzz_1e21_V_per_m2": 1.88, "asymmetry": 0.29}, "C5": {"Vzz_1e21_V_per_m2": 3.11, "asymmetry": 0.15}, "C6": {"Vzz_1e21_V_per_m2": -3.49, "asymmetry": 0.23}, "C7": {"Vzz_1e21_V_per_m2": 3.68, "asymmetry": 0.26}, "C8": {"Vzz_1e21_V_per_m2": 3.16, "asymmetry": 0.15}, "C9": {"Vzz_1e21_V_per_m2": 2.53, "asymmetry": 0.07}, "C10": {"Vzz_1e21_V_per_m2": 3.61, "asymmetry": 0.17}, "C11": {"Vzz_1e21_V_per_m2": 3.57, "asymmetry": 0.3}, "C12": {"Vzz_1e21_V_per_m2": 4.28, "asymmetry": 0.2}, "H1": {"Vzz_1e21_V_per_m2": 2.67, "asymmetry": 0.07, "isotope": "2H", "quadrupole_coupling_size_MHz": 0.185, "highest_NQR_line_MHz": 0.142}, "H2": {"Vzz_1e21_V_per_m2": 2.67, "asymmetry": 0.07, "isotope": "2H", "quadrupole_coupling_size_MHz": 0.185, "highest_NQR_line_MHz": 0.142}, "H3": {"Vzz_1e21_V_per_m2": 2.84, "asymmetry": 0.04, "isotope": "2H", "quadrupole_coupling_size_MHz": 0.196, "highest_NQR_line_MHz": 0.149}, "H4": {"Vzz_1e21_V_per_m2": 2.07, "asymmetry": 0.05, "isotope": "2H", "quadrupole_coupling_size_MHz": 0.143, "highest_NQR_line_MHz": 0.109}, "H5": {"Vzz_1e21_V_per_m2": 2.87, "asymmetry": 0.05, "isotope": "2H", "quadrupole_coupling_size_MHz": 0.198, "highest_NQR_line_MHz": 0.151}, "H6": {"Vzz_1e21_V_per_m2": 2.69, "asymmetry": 0.07, "isotope": "2H", "quadrupole_coupling_size_MHz": 0.186, "highest_NQR_line_MHz": 0.142}, "H7": {"Vzz_1e21_V_per_m2": 2.89, "asymmetry": 0.09, "isotope": "2H", "quadrupole_coupling_size_MHz": 0.2, "highest_NQR_line_MHz": 0.154}, "H8": {"Vzz_1e21_V_per_m2": 3.56, "asymmetry": 0.13, "isotope": "2H", "quadrupole_coupling_size_MHz": 0.246, "highest_NQR_line_MHz": 0.193}, "H9": {"Vzz_1e21_V_per_m2": 2.68, "asymmetry": 0.06, "isotope": "2H", "quadrupole_coupling_size_MHz": 0.185, "highest_NQR_line_MHz": 0.142}, "H10": {"Vzz_1e21_V_per_m2": 2.79, "asymmetry": 0.07, "isotope": "2H", "quadrupole_coupling_size_MHz": 0.193, "highest_NQR_line_MHz": 0.148}, "H11": {"Vzz_1e21_V_per_m2": 2.57, "asymmetry": 0.08, "isotope": "2H", "quadrupole_coupling_size_MHz": 0.177, "highest_NQR_line_MHz": 0.137}, "H12": {"Vzz_1e21_V_per_m2": 2.66, "asymmetry": 0.06, "isotope": "2H", "quadrupole_coupling_size_MHz": 0.184, "highest_NQR_line_MHz": 0.141}, "H13": {"Vzz_1e21_V_per_m2": 2.87, "asymmetry": 0.08, "isotope": "2H", "quadrupole_coupling_size_MHz": 0.198, "highest_NQR_line_MHz": 0.152}, "H14": {"Vzz_1e21_V_per_m2": 2.62, "asymmetry": 0.07, "isotope": "2H", "quadrupole_coupling_size_MHz": 0.181, "highest_NQR_line_MHz": 0.139}, "H15": {"Vzz_1e21_V_per_m2": 3.89, "asymmetry": 0.12, "isotope": "2H", "quadrupole_coupling_size_MHz": 0.269, "highest_NQR_line_MHz": 0.21}, "H16": {"Vzz_1e21_V_per_m2": 2.62, "asymmetry": 0.07, "isotope": "2H", "quadrupole_coupling_size_MHz": 0.181, "highest_NQR_line_MHz": 0.139}, "H17": {"Vzz_1e21_V_per_m2": 3.47, "asymmetry": 0.13, "isotope": "2H", "quadrupole_coupling_size_MHz": 0.24, "highest_NQR_line_MHz": 0.188}, "H18": {"Vzz_1e21_V_per_m2": 2.89, "asymmetry": 0.17, "isotope": "2H", "quadrupole_coupling_size_MHz": 0.2, "highest_NQR_line_MHz": 0.158}, "H19": {"Vzz_1e21_V_per_m2": 3.33, "asymmetry": 0.13, "isotope": "2H", "quadrupole_coupling_size_MHz": 0.23, "highest_NQR_line_MHz": 0.18}, "H20": {"Vzz_1e21_V_per_m2": 2.64, "asymmetry": 0.06, "isotope": "2H", "quadrupole_coupling_size_MHz": 0.182, "highest_NQR_line_MHz": 0.139}, "O1": {"Vzz_1e21_V_per_m2": -11.8, "asymmetry": 0.65, "isotope": "17O", "quadrupole_coupling_size_MHz": 7.29, "highest_NQR_line_MHz": 2.04}, "O2": {"Vzz_1e21_V_per_m2": -13.0, "asymmetry": 0.5, "isotope": "17O", "quadrupole_coupling_size_MHz": 8.05, "highest_NQR_line_MHz": 2.31}, "O3": {"Vzz_1e21_V_per_m2": 17.5, "asymmetry": 0.68, "isotope": "17O", "quadrupole_coupling_size_MHz": 10.8, "highest_NQR_line_MHz": 3.02}, "O4": {"Vzz_1e21_V_per_m2": -13.6, "asymmetry": 0.82, "isotope": "17O", "quadrupole_coupling_size_MHz": 8.4, "highest_NQR_line_MHz": 2.29}, "O5": {"Vzz_1e21_V_per_m2": -13.4, "asymmetry": 0.84, "isotope": "17O", "quadrupole_coupling_size_MHz": 8.32, "highest_NQR_line_MHz": 2.26}, "O6": {"Vzz_1e21_V_per_m2": 15.5, "asymmetry": 0.98, "isotope": "17O", "quadrupole_coupling_size_MHz": 9.62, "highest_NQR_line_MHz": 2.55}, "N": {"Vzz_1e21_V_per_m2": -2.94, "asymmetry": 1.0, "isotope": "14N", "quadrupole_coupling_size_MHz": 1.45, "highest_NQR_line_MHz": 1.45}}}, "structure": {"cell": {"a": 7.496, "b": 8.263, "c": 11.303, "alpha": 105.77, "beta": 97.81, "gamma": 101.9}, "sites": [["C", "2i", 0.0085, 0.1572, 0.4168], ["C", "2i", 0.0504, 0.999, 0.6975], ["C", "2i", 0.0605, 0.5755, 0.0326], ["C", "2i", 0.0736, 0.6642, 0.4002], ["C", "2i", 0.1062, 0.4444, 0.6316], ["C", "2i", 0.1206, 0.8096, 0.5066], ["C", "2i", 0.124, 0.7149, 0.9762], ["C", "2i", 0.1866, 0.2673, 0.4506], ["C", "2i", 0.2373, 0.4099, 0.559], ["C", "2i", 0.2585, 0.1284, 0.911], ["C", "2i", 0.3373, 0.2985, 0.8883], ["C", "2i", 0.4206, 0.9198, 0.4679], ["H", "2i", 0.0676, -0.0197, 0.2586], ["H", "2i", 0.1115, 0.1145, 0.6736], ["H", "2i", 0.1232, 0.5986, 0.1301], ["H", "2i", 0.1357, 0.8703, 0.8211], ["H", "2i", 0.1418, 0.5581, 0.7141], ["H", "2i", 0.1413, 0.1363, 0.9581], ["H", "2i", 0.1761, 0.6326, 0.345], ["H", "2i", 0.2256, 0.3726, 0.1831], ["H", "2i", 0.2342, 0.3356, 0.8302], ["H", "2i", 0.2856, 0.2402, 0.391], ["H", "2i", 0.309, 0.9521, 0.7575], ["H", "2i", 0.3646, 0.097, 0.9706], ["H", "2i", 0.377, 0.4945, 0.5857], ["H", "2i", 0.3612, 0.9217, 0.3743], ["H", "2i", 0.3846, 0.0235, 0.1553], ["H", "2i", 0.3786, 0.3988, 0.9803], ["H", "2i", 0.4135, 0.514, 0.205], ["H", "2i", 0.4191, 0.7482, 0.1228], ["H", "2i", 0.4399, 0.2231, 0.222], ["H", "2i", 0.4694, 0.8017, 0.4584], ["O", "2i", 0.0204, 0.7223, 0.881], ["O", "2i", 0.2821, 0.8176, 0.0277], ["O", "2i", 0.2876, 0.9288, 0.5462], ["O", "2i", 0.358, 0.4063, 0.2215], ["O", "2i", 0.4631, 0.1131, 0.2291], ["O", "2i", 0.4889, 0.2893, 0.826], ["N", "2i", 0.1943, 0.978, 0.7938]], "relaxed_in": "r²SCAN+rVV10", "starting_structure": "a measured one from the Crystallography Open Database"}, "ground_state": {"method": "r²SCAN+rVV10", "program": "dft", "energy_above_hull_meV_per_atom": 150, "magnetic_order": "none"}, "notes_on_the_results": {"notes": ["By Löwdin's projections, N's p orbital along the axis of Vzz holds 1.42 electrons, and the two across it 1.27 each on average. These counts move charge from anions to cations, so they compare only between sites with like neighbours, and to about 0.03 electron. In our tests an imbalance of under 0.2 electron followed the gradient poorly.", "Where the asymmetry is near 1, Vzz's sign and axis say little.", "The remaining notes are on the crystal's structure and ground state.", "Its volume ends 7% smaller than in the measured structure from which it began. The calculation leaves out thermal and zero-point expansion."]}, "run_times": {"this_property": ["r²SCAN+rVV10 single point with electric field gradients (78 atoms, 75 k-points): 31 s on 16 vCPUs (AMD EPYC).", "r²SCAN+rVV10 single point (78 atoms, 75 k-points): 48 s on 16 vCPUs (AMD EPYC).", "Together these used 21 vCPU-minutes."]}}